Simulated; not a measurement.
{"formula": "CaB2C2", "space_group": "I4/mcm", "property": "phonon spectrum", "method": {"name": "harmonic phonons by finite displacements in r²SCAN", "program": "The DFT code for the forces and phonopy 4.13 for the interpolation, with our own scripts for the force constants and sums", "known_error": "In our tests of r²SCAN on insulators without moments, the highest optical frequency at Γ, without any longitudinal shift, was typically 1.3% from the measured one (91 crystals) and the entropy at 298 K 1.2% (62), with nine in ten within about 6 and 4%, but one soft polar mode was 30% too low."}, "notes": ["The force constants are from frozen waves at 4 distinct wavevectors, on a superlattice that is at least 10 Å across.", "The LO–TO splitting is from Born charges and ε∞ found by perturbation theory with r²SCAN.", "The sums over the modes are given whether or not the crystal survives to each temperature, and leave out anharmonicity and thermal expansion.", "An instability between the calculated wavevectors could be missed, as could a weak one to a uniform strain.", "The Debye temperature is that of a Debye spectrum with the same mean frequency, and can lie far from the usual one, which rests on the sound waves.", "The dispersion's lines are in the reciprocal axes of the conventional cell, and run from Γ up to the wave that doubles the primitive cell. A point with * is interpolated, which is least sure for the lowest branches, and can make a real mode imaginary. At ζ = 0 the longitudinal modes have their shift for that direction.", "Wavevectors q are in the reciprocal axes of the conventional cell."], "structure": {"cell": {"a": 5.346, "c": 7.391}, "sites": [["Ca", "4a", 0, 0, 0.25], ["B", "8h", 0.1385, 0.6385, 0], ["C", "8h", 0.3404, 0.8404, 0]], "relaxed_in": "r²SCAN", "starting_structure": "a calculated one from the Materials Project"}, "values": {"has_imaginary_modes": false, "highest_frequency_cm-1": 1313, "optical_frequencies_at_gamma_cm-1": [210, 210, 222, 252, 262, 262, 263, 333, 333, 344, 612, 612, 660, 704, 730, 809, 816, 816, 872, 898, 957, 957, 967, 1118, 1118, 1191, 1296], "frequencies_at_zone_boundary_cm-1": {"q = (1/2, 1/2, 0)": [159, 172, 181, 188, 219, 226, 246, 266, 277, 319, 354, 356, 592, 595, 623, 625, 630, 643, 725, 743, 784, 788, 892, 897, 1079, 1082, 1118, 1136, 1295, 1313], "q = (1/2, 0, 1/2)": [164, 164, 198, 198, 218, 218, 258, 258, 338, 338, 370, 370, 516, 516, 608, 608, 638, 638, 729, 729, 860, 860, 932, 932, 1014, 1014, 1196, 1196, 1249, 1249], "q = (0, 0, 1)": [185, 185, 187, 187, 188, 225, 225, 261, 274, 291, 306, 306, 343, 601, 601, 659, 695, 762, 807, 818, 818, 868, 892, 965, 965, 966, 1137, 1137, 1192, 1298]}, "dispersion_cm-1": {"(ζ, 0, 0)": {"ζ = 0": [0, 0, 0, 210, 210, 222, 252, 262, 263, 274, 333, 333, 344, 612, 612, 660, 704, 730, 809, 816, 817, 872, 898, 957, 963, 967, 1118, 1191, 1272, 1296], "ζ = 1/2*": [141, 178, 196, 202, 212, 236, 238, 264, 337, 348, 361, 372, 513, 515, 602, 608, 635, 637, 718, 738, 859, 860, 929, 932, 1012, 1014, 1184, 1204, 1240, 1261], "ζ = 1": [185, 185, 187, 187, 188, 225, 225, 261, 274, 291, 306, 306, 343, 601, 601, 659, 695, 762, 807, 818, 818, 868, 892, 965, 965, 966, 1137, 1137, 1192, 1298]}, "(ζ, ζ, 0)": {"ζ = 0": [0, 0, 0, 210, 210, 222, 252, 262, 263, 274, 333, 333, 344, 612, 612, 660, 704, 730, 809, 816, 817, 872, 898, 957, 963, 967, 1118, 1191, 1272, 1296], "ζ = 1/4*": [101, 131, 183, 199, 210, 224, 239, 274, 275, 330, 331, 424, 444, 515, 607, 625, 709, 721, 731, 745, 791, 882, 890, 894, 1038, 1053, 1118, 1178, 1277, 1297], "ζ = 1/2": [159, 172, 181, 188, 219, 226, 246, 266, 277, 319, 354, 356, 592, 595, 623, 625, 630, 643, 725, 743, 784, 788, 892, 897, 1079, 1082, 1118, 1136, 1295, 1313]}, "(0, 0, ζ)": {"ζ = 0": [0, 0, 0, 210, 210, 222, 262, 262, 263, 333, 333, 334, 344, 612, 612, 660, 704, 757, 809, 816, 816, 872, 898, 957, 957, 967, 1118, 1118, 1191, 1296], "ζ = 1/2*": [105, 105, 157, 204, 217, 217, 247, 247, 267, 318, 318, 327, 346, 609, 609, 662, 702, 760, 809, 819, 819, 871, 896, 962, 962, 968, 1129, 1129, 1194, 1299], "ζ = 1": [185, 185, 187, 187, 188, 225, 225, 261, 274, 291, 306, 306, 343, 601, 601, 659, 695, 762, 807, 818, 818, 868, 892, 965, 965, 966, 1137, 1137, 1192, 1298]}}, "density_of_states": {"bin_width_cm-1": 100, "percent_of_modes": [0, 11, 17, 11, 3, 4, 11, 10, 10, 4, 6, 6, 6, 0]}, "mean_frequency_cm-1": 616, "mean_frequency_by_element_cm-1": {"Ca": 210, "B": 748, "C": 688}, "debye_temperature_of_the_mean_frequency_K": 1182, "widest_gap_cm-1": 35, "branch_groups": [{"branches": 26, "range_cm-1": [0, 1083], "kinetic_energy_percent": {"B": 40, "C": 37, "Ca": 23}}, {"branches": 4, "range_cm-1": [1118, 1313], "kinetic_energy_percent": {"C": 60, "B": 40}}], "zero_point_energy_meV_per_atom": 114.6, "vibrational_free_energy_meV_per_atom": {"50 K": 115, "100 K": 114, "200 K": 110, "298 K": 101, "600 K": 47, "1000 K": -73}, "vibrational_entropy_J_per_K_mol_atoms": {"50 K": 0.2, "100 K": 1.8, "200 K": 6.5, "298 K": 11.1, "600 K": 23.0, "1000 K": 34.1}, "isochoric_heat_capacity_J_per_K_mol_atoms": {"50 K": 0.9, "100 K": 4.2, "200 K": 9.5, "298 K": 13.5, "600 K": 20.2, "1000 K": 23.0}, "isochoric_specific_heat_at_298_K_J_per_g_K": 0.79, "mean_on_site_force_constant_N_per_m": {"Ca": 113, "B": 410, "C": 425}, "rms_displacement_along_one_axis_at_298_K_Å": {"Ca": 0.073, "B": 0.065, "C": 0.07}, "rms_displacement_along_one_axis_at_0_K_Å": {"Ca": 0.046, "B": 0.052, "C": 0.054}, "rms_displacement_by_axis_at_298_K_Å": {"Ca": {"c": 0.074, "perpendicular to c": 0.072}, "B": {"c": 0.079, "perpendicular to c": 0.057}, "C": {"c": 0.094, "perpendicular to c": 0.055}}}, "ground_state": {"method": "r²SCAN", "program": "dft", "energy_above_hull_meV_per_atom": 0, "magnetic_order": "none"}, "notes_on_the_results": {"notes": ["The optical frequencies at Γ are without the shift of the longitudinal modes, which takes none above the highest.", "The zone's boundary is listed only where a wave doubles the cell. The softest mode there has 54% of its kinetic energy on Ca, 25% on C and 20% on B. B moves furthest.", "The remaining notes are on the crystal's structure and ground state.", "At its size, the gap in r²SCAN is typically 20 to 40% too narrow, by our tests, and can be under half the real one."]}, "run_times": {"this_property": ["r²SCAN single point (10 atoms, 8×8×8 k-mesh): 12 s on 4 vCPUs (AMD EPYC).", "r²SCAN single point, 22 runs: from 8 s (10 atoms, 8×8×8 k-mesh) to 20 s (20 atoms, 256 k-points) on 16 vCPUs (AMD EPYC), summing to 5.7 min.", "r²SCAN DFPT permittivity and Born charges with their ground state (10 atoms, 192 k-points, 9×9×9 k-mesh for the density and further k-points of its own for the field's response): 20 s on 16 vCPUs (AMD EPYC).", "phonopy, phonon spectrum and thermal properties from given force constants (10 atoms): 6 s on 4 vCPUs (Intel Xeon).", "phonopy, phonon density of states from given force constants (10 atoms): 4 s on 4 vCPUs (Intel Xeon).", "phonopy, phonon dispersion from given force constants (10 atoms): 3 s on 4 vCPUs (Intel Xeon).", "Together these used 98 vCPU-minutes."]}}